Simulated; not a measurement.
{"material": "amorphous Sn₃₁Zn₃₀In₂₆Ga₁₃ oxide", "family": "amorphous oxide semiconductors", "design": {"base": "Zn", "second": "Ga", "second_percent": 13, "third": "Sn", "third_percent": 31, "fourth": "In", "fourth_percent": 26}, "nominal_atomic_percent": {"Ga": 5.19, "In": 10.38, "O": 60.08, "Sn": 12.38, "Zn": 11.98}, "method": "The learned potential PET-MAD-S 1.6 cooled 6 melts of about 100 atoms (starting temperature 3300 to 4100 K) at 73 to 91 K/ps, with its pressure corrected to DFT's, to 45% of their starting temperature, and then to 300 K in a few ps. r²SCAN+rVV10 then relaxed each glass's atoms and volume at 0 K. Springs kept the hot anions from pairing. So fast a quench leaves more disorder than a real glass has, and the composition may really crystallise or unmix. VASP then calculated the cells in r²SCAN+rVV10 at one k-point, without spin. A cell counts as relaxed if no force is over 0.15 eV/Å. A learned potential proposes how the ions follow a strain or a field, and directions in which it slides are pinned. That can leave one cell's modulus a fifth too high. The moduli are Voigt's averages, an upper bound. Neighbours are counted within 1.32 times the cation's usual distance to its three nearest anions, and their means are over the cations. The mean bond length averages each kind of bond's median. The formation energy is from the elements' crystals and molecules, whose runs had their own cutoff and k-meshes, with no correction. The electrons' responses are plain r²SCAN's. ε∞ is from our DFT code, by perturbation theory on a 3×3×3 mesh, with the cells as VASP had relaxed them. The ions' part of κ is VASP's, with Born charges from a finite field at one k-point. The spectrum is VASP's, of independent electrons on a 3×3×3 mesh, with the empty bands raised by HSE06's shift. Tauc's line is fitted where α is 30,000 to 200,000 per cm, and no gap is given where it ends well below the cells' lowest transitions. The index is at 633 nm, from our DFT code's ε∞, with that spectrum's dispersion.", "check_against_measurements": {"summary": "Against measurements on dense films and bulk glasses of oxides and oxynitrides, this method's mean error, and its root-mean-square error in a change, were: density 1% low and 5% (45 cases); Young's modulus 18% low and 21% (29 cases); index 1% high and 3% (34 cases); dielectric constant κ 3% low and 37% (76 cases); Tauc gap 13% low and 23% (31 cases, and 1 with no value). Over amorphous materials of all sorts, they were 1% high and 2% for 50 bond lengths, and 1% high and 13% for 53 coordination numbers. No formation energy or thermal conductivity was compared. Those cases had ε∞ from VASP's finite field at one k-point, so the index and κ with our DFT code's ε∞ haven't been compared with measurements.", "properties": {"density": {"bar": "met", "least_change_taken_as_resolved": "12%"}, "Young's modulus": {"bar": "missed, with an error in a change of 21% (23% among films), against a bar of 11% and 64% for predicting no change", "least_change_taken_as_resolved": "26%"}, "refractive index": {"bar": "missed, with an error in a change of 4.1% among films, against a bar of 3.5% and 19% for predicting no change", "least_change_taken_as_resolved": "7%"}, "dielectric constant κ": {"bar": "missed, with an error in a change of 37% (45% among films), against a bar of 15% and 90% for predicting no change", "least_change_taken_as_resolved": "57%"}, "mean bond length": {"bar": "missed, with an error in a change of 2.7% among films, against a bar of 2% and 22% for predicting no change", "least_change_taken_as_resolved": "4%"}, "mean coordination number": {"bar": "missed, with an error in a change of 13% (15% among films), against a bar of 10% and 69% for predicting no change", "least_change_taken_as_resolved": "17%"}}}, "density_g_per_cm3": {"mean": 6.347, "standard_error": 0.047, "cells": 6}, "youngs_modulus_gpa": {"mean": 112.4, "standard_error": 5.028, "cells": 6}, "refractive_index": {"mean": 2.136, "standard_error": 0.006, "cells": 4}, "static_dielectric_constant": {"mean": 15.605, "standard_error": 0.352, "cells": 4}, "mean_coordination": {"mean": 5.279, "standard_error": 0.029, "cells": 6}, "mean_bond_length_angstrom": {"mean": 2.066, "standard_error": 0.003, "cells": 6}, "formation_energy_ev_per_atom": {"mean": -1.752, "standard_error": 0.004, "cells": 6}, "reuss_lower_bound_on_youngs_modulus_gpa": 102.206, "neighbours": {"Ga": {"O": {"number": 4.742, "median_distance_angstrom": 1.909}}, "In": {"O": {"number": 5.889, "median_distance_angstrom": 2.175}}, "O": {"Ga": {"number": 0.407, "median_distance_angstrom": 1.909}, "In": {"number": 1.028, "median_distance_angstrom": 2.175}, "Sn": {"number": 1.18, "median_distance_angstrom": 2.067}, "Zn": {"number": 0.895, "median_distance_angstrom": 2.012}}, "Sn": {"O": {"number": 5.757, "median_distance_angstrom": 2.067}}, "Zn": {"O": {"number": 4.486, "median_distance_angstrom": 2.012}}}, "notes_on_the_results": {"remarks": ["HSE06's highest filled and lowest empty levels at Γ, which may be a defect's, lie 2.19, 2.23, 2.01, 2.34 eV apart in the cells. It puts the six levels on each side of the gap 1.16 eV further apart, on average, than r²SCAN does.", "No Tauc gap is given, since the fitted line ends below the cells' lowest transitions.", "The cells' own indices are 2.139, 2.120, 2.136, 2.150, and those cells' mean density is 6.377 g/cm³."]}, "run_times": ["r²SCAN response to a field in our DFT code, 4 runs (98 to 103 atoms): 27 to 31 s each on one H100."]}